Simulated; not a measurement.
{"formula": "Zr4Bi2Sb", "space_group": "I-42d", "property": "plasma frequency and Fermi velocity", "method": {"name": "r²SCAN", "program": "The DFT code and BoltzTraP2 26.3.1", "known_error": "In our tests on 28 metals, its plasma frequencies missed the measured ones by 13% in the median and were mostly too high, most of all in the magnets Fe and FeSn, at 1.7 and 2.6 times the measured."}, "notes": ["BoltzTraP2 interpolated the bands from 405 irreducible k-points. The sums over the Fermi surface are at 300 K, without spin–orbit coupling. The plasma frequency is Drude's, unscreened. All electrons are taken to have one mean free path λ, which isn't calculated. Correlations that make electrons heavier are left out."], "values": {"plasma_frequency_eV": 2.2, "rms_fermi_velocity_1e5_m_per_s": 2.74, "resistivity_times_mean_free_path_1e-16_ohm_m2": 29.4, "lowest_plasma_frequency_eV": 2.05, "highest_plasma_frequency_eV": 2.49, "resistivity_times_mean_free_path_along_best_axis_1e-16_ohm_m2": 23.5, "resistivity_times_mean_free_path_along_worst_axis_1e-16_ohm_m2": 33.6}, "structure": {"cell": {"a": 8.752, "c": 8.793}, "sites": [["Zr", "16e", 0.0778, 0.1765, 0.2892], ["Bi", "8d", 0.3805, 0.25, 0.125], ["Sb", "4a", 0, 0, 0]], "relaxed_in": "r²SCAN", "starting_structure": "a calculated one from the Alexandria database"}, "ground_state": {"method": "r²SCAN", "program": "dft", "energy_above_hull_meV_per_atom": 50, "magnetic_order": "none"}, "notes_on_the_results": {"notes": ["The plasma frequency is 2.05 eV in the ab plane and 2.49 along c, with a root mean square of 2.20. On their own k-mesh, these sums have 0.60 states per eV and atom at the Fermi level.", "The resistivity times λ is 33.6 × 10⁻¹⁶ Ω m² in the ab plane and 23.5 along c, with a harmonic mean of 29.4."]}, "run_times": {"this_property": ["r²SCAN single point with band energies, 7 runs (14 atoms, 192 k-points): from 8 s (bands at 30 k-points) to 2.8 min (bands at 405 k-points) on 16 vCPUs, summing to 8.9 min.", "BoltzTraP2, band interpolation and Boltzmann transport, 4 runs (14 atoms, 9 bands): from 4 s (30 irreducible k-points) to 6 s (405 irreducible k-points) on 4 vCPUs (Intel Xeon), summing to 18 s.", "Together these used 2.4 vCPU-hours."]}}